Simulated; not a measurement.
{"formula": "Ag2GeO3", "space_group": "Cmc2_1", "property": "Seebeck coefficient against doping and temperature", "of": {"carriers": "electrons"}, "method": {"name": "Boltzmann equation at a constant relaxation time, on r²SCAN's bands with spin–orbit coupling", "program": "The DFT code and BoltzTraP2 26.3.1", "known_error": "In our tests on 18 doped crystals with gaps under 1 eV in r²SCAN, it missed 76 measured coefficients by 24 μV/K in the median, and nine in ten by under 100."}, "notes": ["BoltzTraP2 interpolated the bands from 153 k-points that symmetry leaves distinct, and misses further points near the edges by about 2 meV.", "The undoped values hang on the gap, and the coefficient above all on the assumption that electrons and holes have the same relaxation time.", "Each mass is that of one parabolic band with as many electrons and the same conductivity or Seebeck coefficient. Those are of the electrons alone, and count the undoped crystal's own among them.", "The values without an axis are for grains of all orientations side by side.", "While one sign of carrier conducts, the coefficient depends on how the relaxation time changes with energy, and not on its length. The second set of values has scattering in proportion to the density of states, which in doped crystals missed measurements by more, nearly always falling short, and sometimes had the wrong sign.", "The highest power factor is sought among the dopings of 10¹⁷ to 10²¹ per cm³ that give the coefficient the carriers' own sign, and leave the Fermi level within 0.5 eV of the gap.", "Doping only moves the Fermi level in the static crystal's bands, which is crude at 10²¹ per cm³. Phonon drag and polarons are left out, and whether the crystal can be so doped or so heated isn't calculated.", "The remaining notes are on the crystal's structure and ground state.", "r²SCAN puts Cu's and Ag's filled d levels too high, so such a compound's gap is typically 0.8 to 1.5 eV too narrow, and can close."], "caution": "Some of these results are doubtful; see the notes after them.", "values": {"net_doping_per_cm3": [1e+18, 1e+19, 1e+20, 1e+21], "seebeck_coefficient_microvolt_per_K": {"300 K": [-342, -173, -52, null], "600 K": [-192, -202, -98, null], "900 K": [-149, -155, -131, null]}, "seebeck_coefficient_with_scattering_by_density_of_states_microvolt_per_K": {"300 K": [-300, -129, -27, null], "600 K": [-215, -178, -59, null], "900 K": [-159, -151, -86, null]}, "seebeck_coefficient_by_axis_microvolt_per_K": {"a": {"300 K": [-328, -172, -51, null], "600 K": [-113, -169, -97, null], "900 K": [-87, -104, -124, null]}, "b": {"300 K": [-349, -175, -53, null], "600 K": [-235, -220, -101, null], "900 K": [-188, -186, -136, null]}, "c": {"300 K": [-344, -171, -50, null], "600 K": [-211, -208, -97, null], "900 K": [-159, -162, -129, null]}}, "conductivity_over_relaxation_time_1e18_per_ohm_m_s": {"300 K": [0.085, 0.77, 6.8, null], "600 K": [0.69, 1.1, 6.6, null], "900 K": [2.5, 2.7, 6.8, null]}, "conductivity_over_relaxation_time_by_axis_1e18_per_ohm_m_s": {"a": {"300 K": [0.067, 0.6, 5.2, null], "600 K": [0.6, 0.85, 5.1, null], "900 K": [2.1, 2.2, 5.2, null]}, "b": {"300 K": [0.094, 0.87, 8.0, null], "600 K": [0.75, 1.2, 7.8, null], "900 K": [2.7, 3.0, 8.0, null]}, "c": {"300 K": [0.093, 0.84, 7.2, null], "600 K": [0.72, 1.1, 7.0, null], "900 K": [2.6, 2.8, 7.1, null]}}, "undoped_seebeck_coefficient_microvolt_per_K": {"300 K": -318, "600 K": -187, "900 K": -148}, "undoped_seebeck_coefficient_with_scattering_by_density_of_states_microvolt_per_K": {"300 K": -406, "600 K": -219, "900 K": -160}, "undoped_seebeck_coefficient_by_axis_microvolt_per_K": {"a": {"300 K": -180, "600 K": -102, "900 K": -85}, "b": {"300 K": -388, "600 K": -235, "900 K": -188}, "c": {"300 K": -367, "600 K": -209, "900 K": -158}}, "undoped_conductivity_over_relaxation_time_1e18_per_ohm_m_s": {"300 K": 0.025, "600 K": 0.66, "900 K": 2.4}, "undoped_conductivity_over_relaxation_time_by_axis_1e18_per_ohm_m_s": {"a": {"300 K": 0.023, "600 K": 0.58, "900 K": 2.1}, "b": {"300 K": 0.026, "600 K": 0.71, "900 K": 2.7}, "c": {"300 K": 0.026, "600 K": 0.69, "900 K": 2.5}}, "undoped_carriers_of_each_sign_per_cm3": {"300 K": 2.8e+17, "600 K": 8.1e+18, "900 K": 3.3e+19}, "fermi_level_above_the_conduction_band_bottom_eV": {"300 K": [-0.04, 0.03, 0.2, null], "600 K": [-0.02, 0.01, 0.19, null], "900 K": [0.03, 0.05, 0.18, null]}, "conductivity_mass_in_electron_masses": {"300 K": [0.36, 0.37, 0.41, null], "600 K": [0.39, 0.39, 0.42, null], "900 K": [0.42, 0.42, 0.44, null]}, "seebeck_mass_in_electron_masses": {"300 K": [0.35, 0.35, 0.38, null], "600 K": [0.36, 0.36, 0.38, null], "900 K": [0.38, 0.38, 0.39, null]}, "highest_power_factor_over_relaxation_time_1e10_W_per_m_K2_s": {"300 K": 2.4, "600 K": 6.6, "900 K": 12}, "doping_at_that_power_factor_per_cm3": {"300 K": 2e+19, "600 K": 6e+19, "900 K": 2e+20}, "seebeck_coefficient_at_that_power_factor_microvolt_per_K": {"300 K": -128, "600 K": -123, "900 K": -111}, "gap_of_these_bands_eV": 0.23}, "structure": {"cell": {"a": 9.841, "b": 6.78, "c": 5.134}, "sites": [["Ag", "8b", 0.1498, 0.093, 0], ["Ge", "4a", 0, 0.3605, 0.502], ["O", "4a", 0, 0.4026, 0.1563], ["O", "8b", 0.1485, 0.2372, 0.5809]], "relaxed_in": "r²SCAN", "starting_structure": "a calculated one from the Open Quantum Materials Database"}, "ground_state": {"method": "r²SCAN", "program": "dft", "energy_above_hull_meV_per_atom": 41, "magnetic_order": "none"}, "notes_on_the_results": {"notes": ["The undoped crystal's own electrons and holes change the coefficient by 10 μV/K or more up to 10¹⁸ per cm³ at 300 K, up to 10¹⁹ at 600 K and up to 10¹⁹ at 900 K, and the second set's often at heavier doping and lower temperature too. Those values hang on the gap, and on giving electrons and holes the same relaxation time. r²SCAN usually makes a gap too narrow. HSE06 gives these bands a gap of 1.18 eV.", "The bands have a gap of 0.23 eV, against a gap of 0.30 eV without spin–orbit coupling.", "Within 0.3 eV of their bottom, the conduction bands have minima at Γ (one valley).", "A null Seebeck coefficient at one doping is where the Fermi level would lie over 0.5 eV beyond the gap, which wasn't calculated.", "The remaining notes are on the crystal's structure and ground state.", "Another structure of this formula, one from the Materials Project in space group P2_12_12_1, lies 26 meV per atom below the crystal."]}, "run_times": {"this_property": ["r²SCAN+SOC single point with band energies, 3 runs (12 atoms, 96 k-points): from 17 s (bands at 29 k-points) to 38 s (bands at 116 k-points) on 16 vCPUs (AMD EPYC), summing to 81 s.", "BoltzTraP2, band interpolation and Boltzmann transport (12 atoms, 16 bands, 153 irreducible k-points): 7 s on 4 vCPUs (AMD EPYC).", "BoltzTraP2, band interpolation and search for valleys (12 atoms, 16 bands, 153 irreducible k-points): 3 s on 4 vCPUs (AMD EPYC).", "Together these used 22 vCPU-minutes."]}}